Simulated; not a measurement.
{"material": "Ge/GaAs₀.₄₃₇₅P₀.₅₆₂₅ on Ge(110)", "family": "junctions between semiconductors of different families", "design": {"substrate": "Ge", "face": "110", "first": "Ge", "second": "GaAs0.4375P0.5625"}, "junction": "Ge/GaAs₀.₄₃₇₅P₀.₅₆₂₅ on Ge(110)", "substrate": "Ge", "face": "110", "method": "VASP. Each layer is strained to the substrate's lattice and relaxed in r²SCAN+rVV10. Its band edges are HSE06's, plus the shift that spin–orbit coupling gives the valence edge in r²SCAN. A superlattice of the two, relaxed in r²SCAN, lines them up. An alloy's conduction edge is the centre of its lowest unfolded valley. Its valence edge comes from the centre of its cell's three top levels, split again by the standard three-band formula, with its parents' calculated splitting under this strain and the cell's own strength of spin–orbit coupling.", "check_against_measurements": {"summary": "Against 14 measured junctions between families, the barrier for holes missed by 0.38 eV on average and by up to 0.75. Ten have germanium or its tin alloy as one side, six of them from one laboratory, and all ten steps came out too large in size. Only two join a III–V to a II–VI, and both came out about 0.2 eV too small. The other two, with silicon and copper chloride, came out 0.6 eV too small, and silicon-rich layers were left out of these rules after that was seen. Ten were measured on (001), where the offset depends on the interface's make-up, and all were calculated on (110). Barriers for electrons missed by 0.34 on average, their changes were no better than predicting none, and the gaps weren't scored.", "properties": {"barrier for holes": {"bar": "missed, with values 0.38 eV off on average against a bar of 0.34, though its error in a change is 0.17 where predicting no change has 0.49", "least_change_taken_as_resolved": "0.65 eV"}}, "failed": {"barrier for electrons": "an error in a change of 0.34 eV, against a bar of 0.17 and 0.33 for predicting no change"}}, "limits": "The atoms are at rest and the interfaces abrupt. Each layer is taken as coherent and uniform, whether or not it could be grown so. This method's gaps are mostly too small, by up to about 0.3 eV in cubic III–V compounds, 0.5 in cubic II–VI ones and 0.9 in ZnO, so it can close a narrow gap that is really open. Real interfaces between families mix and dope each other, which is left out. Against the centre of the top levels in cells of 256 atoms, in r²SCAN without spin–orbit coupling, an alloy's valence edge was mostly within 0.04 eV, but up to 0.12 too low in alloys of very unlike anions, whose highest, partly localised level lay up to 0.18 above it. The small cell also mixes the valleys, so the conduction edge can lie 0.3 eV above the cell's lowest level, and is then uncertain by about 0.1.", "definition": "A barrier is the step in energy that a carrier meets in passing from the first layer into the second, as the mean of the superlattice's two interfaces. For electrons it is the second layer's conduction edge less the first's, and for holes the first layer's valence edge less the second's.", "barriers_eV": {"HSE06": {"electrons": 0.197, "holes": 0.688}, "HSE06 with spin–orbit coupling": {"electrons": 0.197, "holes": 0.757}}, "alignment_as_calculated": "of type I, with both carriers in the first layer, though its smaller barrier is near enough to zero for the method's error to change the type", "first_layer": {"material": "Ge", "cell": "four atoms", "unstrained_a_by_Vegards_law_A": 5.65, "mean_strain_in_plane_percent": 0.0, "strain_along_growth_axis_percent": -0.0, "mean_tensile_stress_in_plane_GPa": -0.1, "mean_bond_lengths_A": {"Ge–Ge": 2.447}, "band_gap_eV": {"HSE06": 0.812, "HSE06 with spin–orbit coupling": 0.716}, "HSE06_valleys_above_conduction_edge_eV": {"L": [-0.0, -0.0, 0.0, 0.0], "Γ": [0.09], "Δ": [0.24, 0.24, 0.24], "X": [0.44, 0.44, 0.44]}, "r2SCAN_splitting_of_top_two_valence_bands_eV": 0.0, "structure_before_relaxing": {"cell_A": [[3.995, 0.0, 0.0], [0.0, 5.65, 0.0], [0.0, 0.0, 3.995]], "symbols": ["Ge", "Ge", "Ge", "Ge"], "positions_A": [[0.0, 0.0, 0.999], [0.0, 1.412, 2.996], [1.998, 2.825, 2.996], [1.998, 4.238, 0.999]]}, "structure_after_relaxing": {"cell_A": [[3.995, 0.0, 0.0], [0.0, 5.65, 0.0], [0.0, 0.0, 3.995]], "symbols": ["Ge", "Ge", "Ge", "Ge"], "positions_A": [[0.0, 0.0, 0.999], [0.0, 1.412, 2.996], [1.998, 2.825, 2.996], [1.998, 4.238, 0.999]]}}, "second_layer": {"material": "GaAs0.4375P0.5625", "cell": "one special quasirandom structure of 32 atoms", "unstrained_a_by_Vegards_law_A": 5.53, "mean_strain_in_plane_percent": 2.17, "strain_along_growth_axis_percent": -1.06, "mean_tensile_stress_in_plane_GPa": 3.8, "mean_bond_lengths_A": {"Ga–As": 2.46, "Ga–P": 2.392}, "band_gap_eV": {"HSE06": 1.697, "HSE06 with spin–orbit coupling": 1.67}, "HSE06_valleys_above_conduction_edge_eV": {"Γ": [0.0], "L": [0.02, 0.02, 0.32, 0.32], "X": [0.31, 0.31, 0.24], "Δ": [0.27, 0.27, 0.29]}, "splitting_of_top_two_valence_bands_from_its_parents_under_this_strain_eV": 0.192, "small_cells_own_highest_level_above_the_valence_edge_eV": 0.006, "structure_before_relaxing": {"cell_A": [[7.99, 0.0, 0.0], [0.0, 11.3, 0.0], [0.0, 0.0, 7.721]], "symbols": ["Ga", "As", "Ga", "As", "Ga", "P", "Ga", "P", "Ga", "As", "Ga", "As", "Ga", "P", "Ga", "As", "Ga", "P", "Ga", "P", "Ga", "P", "Ga", "P", "Ga", "As", "Ga", "As", "Ga", "P", "Ga", "P"], "positions_A": [[0.0, 0.0, 0.965], [0.0, 1.412, 2.895], [1.998, 2.825, 2.895], [1.998, 4.238, 0.965], [0.0, 0.0, 4.825], [0.0, 1.412, 6.755], [1.998, 2.825, 6.755], [1.998, 4.238, 4.825], [0.0, 5.65, 0.965], [0.0, 7.062, 2.895], [1.998, 8.475, 2.895], [1.998, 9.888, 0.965], [0.0, 5.65, 4.825], [0.0, 7.062, 6.755], [1.998, 8.475, 6.755], [1.998, 9.888, 4.825], [3.995, 0.0, 0.965], [3.995, 1.412, 2.895], [5.993, 2.825, 2.895], [5.993, 4.238, 0.965], [3.995, 0.0, 4.825], [3.995, 1.412, 6.755], [5.993, 2.825, 6.755], [5.993, 4.238, 4.825], [3.995, 5.65, 0.965], [3.995, 7.062, 2.895], [5.993, 8.475, 2.895], [5.993, 9.888, 0.965], [3.995, 5.65, 4.825], [3.995, 7.062, 6.755], [5.993, 8.475, 6.755], [5.993, 9.888, 4.825]]}, "structure_after_relaxing": {"cell_A": [[7.99, 0.0, 0.0], [0.0, 11.3, 0.0], [0.0, 0.0, 7.738]], "symbols": ["Ga", "As", "Ga", "As", "Ga", "P", "Ga", "P", "Ga", "As", "Ga", "As", "Ga", "P", "Ga", "As", "Ga", "P", "Ga", "P", "Ga", "P", "Ga", "P", "Ga", "As", "Ga", "As", "Ga", "P", "Ga", "P"], "positions_A": [[-0.001, 0.036, 0.916], [-0.013, 1.449, 2.916], [2.044, 2.826, 2.953], [2.004, 4.239, 0.948], [-0.053, -0.011, 4.885], [-0.014, 1.445, 6.754], [1.999, 2.771, 6.722], [2.006, 4.234, 4.86], [-0.054, 5.627, 0.922], [-0.016, 7.05, 2.915], [1.997, 8.463, 2.902], [2.006, 9.911, 0.943], [-0.002, 5.58, 4.879], [-0.015, 7.046, 6.754], [2.004, 8.38, 6.767], [2.004, 9.911, 4.858], [3.998, 0.077, 0.96], [4.011, 1.448, 2.918], [5.95, 2.871, 2.904], [5.985, 4.234, 0.945], [4.047, 0.028, 4.846], [4.009, 1.447, 6.756], [5.991, 2.815, 6.767], [5.985, 4.235, 4.857], [4.048, 5.636, 0.914], [4.011, 7.05, 2.915], [5.993, 8.512, 2.953], [5.985, 9.912, 0.946], [3.997, 5.59, 4.888], [4.01, 7.048, 6.754], [5.985, 8.429, 6.722], [5.985, 9.909, 4.861]]}}, "superlattice_before_relaxing": {"cell_A": [[7.99, 0.0, 0.0], [0.0, 11.3, 0.0], [0.0, 0.0, 31.456]], "symbols": ["Ge", "Ge", "Ge", "Ge", "Ge", "Ge", "Ge", "Ge", "Ge", "Ge", "Ge", "Ge", "Ge", "Ge", "Ge", "Ge", "Ge", "Ge", "Ge", "Ge", "Ge", "Ge", "Ge", "Ge", "Ge", "Ge", "Ge", "Ge", "Ge", "Ge", "Ge", "Ge", "Ge", "Ge", "Ge", "Ge", "Ge", "Ge", "Ge", "Ge", "Ge", "Ge", "Ge", "Ge", "Ge", "Ge", "Ge", "Ge", "Ge", "Ge", "Ge", "Ge", "Ge", "Ge", "Ge", "Ge", "Ge", "Ge", "Ge", "Ge", "Ge", "Ge", "Ge", "Ge", "Ga", "As", "Ga", "As", "Ga", "P", "Ga", "P", "Ga", "As", "Ga", "As", "Ga", "P", "Ga", "As", "Ga", "P", "Ga", "P", "Ga", "P", "Ga", "P", "Ga", "As", "Ga", "As", "Ga", "P", "Ga", "P", "Ga", "As", "Ga", "As", "Ga", "P", "Ga", "P", "Ga", "As", "Ga", "As", "Ga", "P", "Ga", "As", "Ga", "P", "Ga", "P", "Ga", "P", "Ga", "P", "Ga", "As", "Ga", "As", "Ga", "P", "Ga", "P"], "positions_A": [[7.99, 0.0, 0.999], [7.99, 1.412, 2.996], [1.998, 2.825, 2.996], [1.998, 4.238, 0.999], [7.99, 0.0, 4.994], [7.99, 1.412, 6.992], [1.998, 2.825, 6.992], [1.998, 4.238, 4.994], [7.99, 0.0, 8.989], [7.99, 1.412, 10.987], [1.998, 2.825, 10.987], [1.998, 4.238, 8.989], [7.99, 0.0, 12.984], [7.99, 1.412, 14.982], [1.998, 2.825, 14.982], [1.998, 4.238, 12.984], [7.99, 5.65, 0.999], [7.99, 7.062, 2.996], [1.998, 8.475, 2.996], [1.998, 9.888, 0.999], [7.99, 5.65, 4.994], [7.99, 7.062, 6.992], [1.998, 8.475, 6.992], [1.998, 9.888, 4.994], [7.99, 5.65, 8.989], [7.99, 7.062, 10.987], [1.998, 8.475, 10.987], [1.998, 9.888, 8.989], [7.99, 5.65, 12.984], [7.99, 7.062, 14.982], [1.998, 8.475, 14.982], [1.998, 9.888, 12.984], [3.995, 0.0, 0.999], [3.995, 1.412, 2.996], [5.993, 2.825, 2.996], [5.993, 4.238, 0.999], [3.995, 0.0, 4.994], [3.995, 1.412, 6.992], [5.993, 2.825, 6.992], [5.993, 4.238, 4.994], [3.995, 0.0, 8.989], [3.995, 1.412, 10.987], [5.993, 2.825, 10.987], [5.993, 4.238, 8.989], [3.995, 0.0, 12.984], [3.995, 1.412, 14.982], [5.993, 2.825, 14.982], [5.993, 4.238, 12.984], [3.995, 5.65, 0.999], [3.995, 7.062, 2.996], [5.993, 8.475, 2.996], [5.993, 9.888, 0.999], [3.995, 5.65, 4.994], [3.995, 7.062, 6.992], [5.993, 8.475, 6.992], [5.993, 9.888, 4.994], [3.995, 5.65, 8.989], [3.995, 7.062, 10.987], [5.993, 8.475, 10.987], [5.993, 9.888, 8.989], [3.995, 5.65, 12.984], [3.995, 7.062, 14.982], [5.993, 8.475, 14.982], [5.993, 9.888, 12.984], [7.989, 0.036, 16.897], [7.978, 1.449, 18.896], [2.044, 2.826, 18.934], [2.004, 4.239, 16.928], [7.937, 11.289, 20.866], [7.976, 1.445, 22.735], [1.999, 2.771, 22.703], [2.006, 4.234, 20.84], [7.936, 5.627, 16.902], [7.974, 7.05, 18.896], [1.997, 8.463, 18.883], [2.006, 9.911, 16.924], [7.988, 5.58, 20.86], [7.975, 7.046, 22.735], [2.004, 8.38, 22.748], [2.004, 9.911, 20.839], [3.998, 0.077, 16.94], [4.011, 1.448, 18.898], [5.95, 2.871, 18.884], [5.985, 4.234, 16.925], [4.047, 0.028, 20.827], [4.009, 1.447, 22.737], [5.991, 2.815, 22.747], [5.985, 4.235, 20.838], [4.048, 5.636, 16.895], [4.011, 7.05, 18.896], [5.993, 8.512, 18.934], [5.985, 9.912, 16.927], [3.997, 5.59, 20.868], [4.01, 7.048, 22.735], [5.985, 8.429, 22.702], [5.985, 9.909, 20.841], [7.989, 0.036, 24.634], [7.978, 1.449, 26.634], [2.044, 2.826, 26.671], [2.004, 4.239, 24.666], [7.937, 11.289, 28.603], [7.976, 1.445, 30.472], [1.999, 2.771, 30.441], [2.006, 4.234, 28.578], [7.936, 5.627, 24.64], [7.974, 7.05, 26.633], [1.997, 8.463, 26.62], [2.006, 9.911, 24.661], [7.988, 5.58, 28.598], [7.975, 7.046, 30.472], [2.004, 8.38, 30.485], [2.004, 9.911, 28.577], [3.998, 0.077, 24.678], [4.011, 1.448, 26.636], [5.95, 2.871, 26.622], [5.985, 4.234, 24.663], [4.047, 0.028, 28.564], [4.009, 1.447, 30.474], [5.991, 2.815, 30.485], [5.985, 4.235, 28.575], [4.048, 5.636, 24.632], [4.011, 7.05, 26.633], [5.993, 8.512, 26.671], [5.985, 9.912, 24.664], [3.997, 5.59, 28.606], [4.01, 7.048, 30.473], [5.985, 8.429, 30.44], [5.985, 9.909, 28.579]]}, "superlattice_after_relaxing": {"cell_A": [[7.99, 0.0, 0.0], [0.0, 11.3, 0.0], [0.0, 0.0, 31.456]], "symbols": ["Ge", "Ge", "Ge", "Ge", "Ge", "Ge", "Ge", "Ge", "Ge", "Ge", "Ge", "Ge", "Ge", "Ge", "Ge", "Ge", "Ge", "Ge", "Ge", "Ge", "Ge", "Ge", "Ge", "Ge", "Ge", "Ge", "Ge", "Ge", "Ge", "Ge", "Ge", "Ge", "Ge", "Ge", "Ge", "Ge", "Ge", "Ge", "Ge", "Ge", "Ge", "Ge", "Ge", "Ge", "Ge", "Ge", "Ge", "Ge", "Ge", "Ge", "Ge", "Ge", "Ge", "Ge", "Ge", "Ge", "Ge", "Ge", "Ge", "Ge", "Ge", "Ge", "Ge", "Ge", "Ga", "As", "Ga", "As", "Ga", "P", "Ga", "P", "Ga", "As", "Ga", "As", "Ga", "P", "Ga", "As", "Ga", "P", "Ga", "P", "Ga", "P", "Ga", "P", "Ga", "As", "Ga", "As", "Ga", "P", "Ga", "P", "Ga", "As", "Ga", "As", "Ga", "P", "Ga", "P", "Ga", "As", "Ga", "As", "Ga", "P", "Ga", "As", "Ga", "P", "Ga", "P", "Ga", "P", "Ga", "P", "Ga", "As", "Ga", "As", "Ga", "P", "Ga", "P"], "positions_A": [[7.99, 0.042, 0.976], [7.992, 1.501, 2.956], [1.997, 2.923, 2.979], [1.996, 4.262, 0.939], [7.99, 0.087, 4.959], [7.99, 1.5, 6.959], [1.997, 2.913, 6.979], [1.998, 4.322, 4.981], [7.99, 0.088, 8.958], [7.991, 1.496, 10.957], [1.997, 2.911, 10.979], [1.998, 4.323, 8.978], [7.987, 0.098, 12.96], [7.985, 1.458, 14.987], [1.998, 2.857, 14.929], [1.996, 4.336, 12.973], [7.987, 5.692, 0.982], [7.992, 7.159, 2.957], [1.998, 8.58, 2.994], [1.995, 9.906, 0.947], [7.99, 5.736, 4.955], [7.989, 7.147, 6.959], [1.998, 8.56, 6.985], [1.998, 9.974, 4.994], [7.99, 5.736, 8.96], [7.991, 7.152, 10.954], [1.998, 8.567, 10.979], [1.998, 9.976, 8.979], [7.99, 5.753, 12.955], [7.981, 7.085, 15.0], [2.0, 8.496, 14.94], [1.996, 9.978, 12.984], [3.996, 0.038, 0.961], [3.993, 1.5, 2.946], [5.993, 2.918, 2.981], [5.994, 4.263, 0.944], [3.995, 0.088, 4.956], [3.996, 1.5, 6.96], [5.993, 2.914, 6.985], [5.992, 4.32, 4.983], [3.995, 0.089, 8.963], [3.994, 1.495, 10.969], [5.993, 2.908, 10.994], [5.992, 4.322, 8.989], [3.998, 0.094, 12.977], [3.999, 1.459, 15.006], [5.991, 2.887, 14.978], [5.994, 4.337, 12.99], [3.998, 5.688, 0.988], [3.994, 7.157, 2.959], [5.992, 8.576, 2.981], [5.995, 9.909, 0.936], [3.995, 5.736, 4.957], [3.996, 7.147, 6.959], [5.992, 8.562, 6.979], [5.992, 9.973, 4.983], [3.995, 5.737, 8.958], [3.994, 7.151, 10.952], [5.992, 8.563, 10.975], [5.992, 9.975, 8.976], [3.995, 5.747, 12.948], [4.004, 7.087, 14.983], [5.99, 8.511, 14.936], [5.994, 9.98, 12.975], [7.991, -0.011, 16.923], [7.976, 1.366, 18.94], [2.045, 2.728, 18.958], [2.006, 4.196, 16.978], [7.938, 11.207, 20.901], [7.976, 1.365, 22.766], [1.999, 2.69, 22.721], [2.005, 4.153, 20.856], [7.933, 5.575, 16.92], [7.973, 6.96, 18.937], [1.998, 8.357, 18.896], [2.006, 9.866, 16.969], [7.988, 5.498, 20.896], [7.976, 6.965, 22.765], [2.003, 8.299, 22.758], [2.004, 9.828, 20.844], [3.996, 0.033, 16.982], [4.013, 1.364, 18.955], [5.949, 2.779, 18.908], [5.983, 4.181, 16.964], [4.047, -0.058, 20.868], [4.009, 1.367, 22.767], [5.991, 2.735, 22.761], [5.986, 4.156, 20.853], [4.051, 5.59, 16.905], [4.012, 6.959, 18.935], [5.992, 8.412, 18.958], [5.984, 9.87, 16.982], [3.997, 5.506, 20.904], [4.01, 6.969, 22.764], [5.987, 8.344, 22.72], [5.986, 9.826, 20.858], [7.989, -0.043, 24.664], [7.977, 1.373, 26.661], [2.046, 2.744, 26.676], [2.004, 4.162, 24.678], [7.941, 11.196, 28.619], [7.983, 1.373, 30.48], [1.998, 2.733, 30.484], [2.007, 4.146, 28.581], [7.937, 5.548, 24.668], [7.974, 6.971, 26.662], [1.997, 8.381, 26.63], [2.005, 9.83, 24.671], [7.989, 5.485, 28.616], [7.983, 6.994, 30.467], [2.0, 8.344, 30.524], [2.006, 9.828, 28.579], [3.998, -0.008, 24.698], [4.013, 1.37, 26.649], [5.949, 2.793, 26.618], [5.985, 4.159, 24.668], [4.044, -0.063, 28.566], [4.003, 1.376, 30.463], [5.992, 2.745, 30.484], [5.984, 4.146, 28.565], [4.048, 5.558, 24.66], [4.011, 6.972, 26.664], [5.993, 8.433, 26.68], [5.986, 9.832, 24.676], [3.997, 5.499, 28.63], [4.002, 6.997, 30.481], [5.989, 8.385, 30.48], [5.984, 9.825, 28.583]]}, "run_times": ["r²SCAN+rVV10 relaxation of a strained layer in VASP, 2 runs (4 to 32 atoms): 65 to 1,295 s each on 16 vCPUs (AMD EPYC, Intel Xeon).", "r²SCAN and HSE06 levels of a strained layer in VASP, 2 runs (4 to 32 atoms): 246 to 1,464 s each on 16 vCPUs (AMD EPYC, Intel Xeon).", "r²SCAN levels of a strained layer, without and with spin–orbit coupling, in VASP, 2 runs (4 to 32 atoms): 62 to 676 s each on 16 vCPUs (Intel Xeon).", "r²SCAN relaxation of the superlattice in VASP (128 atoms): 2,401 s on 60 vCPUs (AMD EPYC)."]}